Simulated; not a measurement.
{"material": "amorphous Si₀.₈Al₀.₂O₁.₉ on monolayer MoTe₂", "family": "amorphous insulators on monolayer channels", "design": {"channel": "MoTe2", "host": "Si", "guest": "Al", "share": 0.2, "nitrogen": 0}, "what": "band alignment of amorphous Si₀.₈Al₀.₂O₁.₉ and monolayer MoTe₂, as the mean of 16 stacks", "method": "A stack is periodic, with one perfect trigonal prismatic sheet of 12 formula units between the two faces of a film of the insulator. The film was melted and quenched alone by the learned potential PET-MAD, with every mass set to 25 u, and four hydrogens on each face, which extra anions balance (two H₂O in an oxide). Restraints kept it within 21 Å, the anions apart, and each hydrogen on an anion near its face. That potential, with D3's dispersion, laid the sheet on the film and set the stack's height. Then r²SCAN+rVV10 relaxed its atoms for up to about eight steps at Γ, and r²SCAN at one other k-point lined up the sheet and the film's middle by the potentials at their atoms. The insulator's edges are medians over 6 cells of the glass alone, which PET-MAD quenched and r²SCAN relaxed. They are from PBE0 with 1/ε∞ of exact exchange, in one snapshot of PET-MAD's zero-point and 300 K vibrations. The sheet is cut from the 2H crystal, as r²SCAN+rVV10 relaxes that. Its edges are the free sheet's in HSE06, each moved as spin–orbit coupling moves r²SCAN's. The code is our DFT code, but for the crystal, the spin–orbit shifts and the glass's ε∞, which are VASP's. The optical permittivity is from r²SCAN in VASP.", "check_against_measurements": {"summary": "This method failed its check, against 20 barriers for holes by photoemission on MoS₂ and WS₂ of one or more layers. A change of insulator was 1.31 eV off (root mean square), where 0.5 was allowed and predicting no change gives 1.28. The values were 1.0 eV off, and the worst, one each of TiO₂ and ZnO, 2.5 eV. Three changes of channel on silica were 0.95 eV off, against 0.57. Six conduction edges by internal photoemission were from 0.4 eV too low to 1.4 eV too high. These figures are from before hydrogen was tethered to the anions in the melt. The channel's gap, which the barrier for electrons subtracts, is unchecked, as are the density, the permittivity and the bonds.", "properties": {}}, "caveats": ["The barriers rest on the dipoles of the film's faces, which the potential and the assumed amount of hydrogen set, and the standard errors leave that out. The potential feels no long-range field, and nothing keeps a film unpolarised. So a stack's barriers are for the film's middle, between faces whose own can differ by 2 eV. An insulator that is grown on a sheet may meet it quite differently, and its screening of the sheet's gap isn't included.", "A stack has a gap if r²SCAN gives it over 0.3 eV at its one k-point. The others are averaged in, and the mean is unsound if they are the majority.", "By our own rule, a cell is partly crystallised if its cations' strongest Bragg peak is over half a perfect crystal's. Glassy ones have 0.15 to 0.4 of it, and some lie between.", "The hybrid's gaps of these glasses can miss those of real films by about 2 eV either way. Silica's is 9.9 eV against a measured 8.9 (Afanas'ev and Stesmans, 2000).", "The quick quench leaves defects in some films, such as molecules of water, or silicon with under four anions."], "against_photoemission": "This very pair wasn't compared. In the check's SiO₂ on multilayer MoTe₂, the insulator's conduction edge over the channel's valence edge is 0.28 eV below one group's measured value. This design may miss by another amount.", "percent_of_stacks_with_a_gap": 100.0, "channel_gap_ev": 1.373, "values": {"electron_barrier_ev": 2.164, "hole_barrier_ev": 5.44, "insulator_gap_ev": 8.977, "density_g_cm3": 2.261, "optical_permittivity": 2.173}, "standard_errors_of_sampling": {"electron_barrier_ev": 0.178, "hole_barrier_ev": 0.168, "insulator_gap_ev": 0.118, "density_g_cm3": 0.059, "optical_permittivity": 0.037}, "standard_deviation_between_stacks_ev": 0.645, "with_the_glass_edges_from": {"r2scan": {"electron_barrier_ev": 1.111, "hole_barrier_ev": 2.908}, "hse06": {"electron_barrier_ev": 1.356, "hole_barrier_ev": 3.787}, "dielectric_dependent_pbe0_at_rest": {"electron_barrier_ev": 2.372, "hole_barrier_ev": 5.655}}, "partly_crystallised_but_counted_with_the_rest": {"stacks": "0 of 16", "cells_of_the_glass": "0 of 6"}, "estimate_for_four_sheets": {"how": "No such stack was calculated. Four free sheets' edges are placed by the potentials at their outermost sheet's atoms, in the monolayer's line-up. They are from a 6×6 k-mesh, which can widen the gap by about 0.1 eV.", "electron_barrier_ev": 2.184, "hole_barrier_ev": 5.433, "channel_gap_ev": 1.36}, "definitions": "The barrier for holes is the channel's valence edge less the insulator's, and that for electrons is the insulator's conduction edge less the channel's. By our own rule, the glass's valence edge passes over one filled level for every 20 anions, which in oxides usually puts it 0.2 to 0.7 eV under the highest, and with nitrogen can put it further. Its conduction edge passes over up to as many empty levels that are spread over fewer than ten atoms.", "run_times": ["r²SCAN and HSE06 on the channel in our DFT code, 2 runs (3 to 12 atoms): 17 to 235 s each on 16 vCPUs (AMD EPYC, Intel Xeon).", "melt, quench and vibrations of the glass with PET-MAD, 6 runs (116 atoms): 2,184 to 2,346 s each on 4 vCPUs (AMD EPYC).", "r²SCAN relaxation of the glass in our DFT code, 6 runs (116 atoms): 107 to 225 s each on 16 vCPUs (AMD EPYC, Intel Xeon).", "levels of the glass in our DFT code, once with HSE06 and twice with dielectric-dependent PBE0, 6 runs (116 atoms): 189 to 423 s each on 16 vCPUs (AMD EPYC).", "melt and quench of the film with PET-MAD, 16 runs (186 atoms): 1,170 to 4,324 s each on 4 vCPUs (AMD EPYC, Intel Xeon).", "relaxation of the sheet on the film with PET-MAD and D3, 16 runs (222 atoms): 430 to 1,488 s each on 4 vCPUs (AMD EPYC, Intel Xeon).", "r²SCAN+rVV10 relaxation of the stack in our DFT code, 16 runs (222 atoms): 100 to 202 s each on 16 vCPUs (AMD EPYC, Intel Xeon)."]}